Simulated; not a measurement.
{"fragment": "hfac", "formula": "C5HO2F6", "abbreviations": {"hfac": "hexafluoroacetylacetonate, C5HO2F6"}, "face": "Ir(211)", "about": "Part of a network of reactions for the thermal atomic layer deposition of Ir on itself. The slab was cut from the crystal at rev-vdW-DF2's lattice (a = 3.859 Å), and is 8.5 Å thick, with its lowest 50% of atoms held. It has (111) terraces three atoms wide, between (100) steps. In rev-vdW-DF2's tests of this slab with Cl, CO and an adatom, a finer k-mesh than the energies' moved an energy of adsorption by up to 0.008 eV (0.4%), a wider cell (where the site was the same) by 0.009 eV (0.5%), and more held layers by 0.02 eV (1.2%), where the percentages are of those energies' mean size.", "method": "Plane-wave PAW DFT. rev-vdW-DF2 made the structures and vibrations, from starts that learned potentials proposed, and r²SCAN+rVV10, optB88-vdW and RPBE are single points on those structures. optB88-vdW is close kin to rev-vdW-DF2, so their agreement shows little, and RPBE has no dispersion, so it binds large fragments too weakly. A star marks what is adsorbed. Each fragment is alone in its cell on a clean face, where a film that grows is crowded and rough. Energies are electronic, with no zero-point energy unless they say so. The slab is Ir120, with its lowest 60 atoms held, in a cell of 1.82 nm² by 27.5 Å, with a dipole correction. Its k-mesh is 2×2 shifted for structures and 2×2 shifted for energies, which are extrapolated from a Gaussian smearing of 0.2 eV. Each energy had a search for lower electronic states. rev-vdW-DF2's also tested for a magnet, and the other methods have spin only where it found one. Free molecules and solids were relaxed in rev-vdW-DF2 too, in cells and meshes of their own, and each method has one cutoff for them and the slab. Atoms count as bonded within 1.22 times the sum of their covalent radii plus 0.1 Å, and hollows of different stacking aren't told apart. Wavenumbers are with the slab held still, so by the reduced mass the stretch of a bond to one of its atoms is too low, by up to about half where that atom is much the lighter.", "search": "The learned potential PET-MAD relaxed 112 starts, which were made by docking it at random sites. It then tried 96 changes to the lowest. Another learned potential relaxed 144 more starts. DFT relaxed 4 of the proposed structures.", "known_errors": ["Against 9 binding energies of H, O and small molecules on Ru, Rh and Ir, derived from measurements, the mean absolute error was 0.33 eV (29% of the mean size) in rev-vdW-DF2, 0.49 (43%) in r²SCAN+rVV10, 0.33 (29%) in optB88-vdW and 0.29 (25%) in RPBE. In rev-vdW-DF2, all of them were too strong. RPBE's error is mostly that of NH₃ and two alkanes, which it binds too weakly or not at all. In rev-vdW-DF2, 7 differences between them of over 0.2 eV (0.61 on average) were 25% off, and 100% had the right sign. So rev-vdW-DF2 missed our pass mark (0.2 eV and 25%, with differences under 50% off and 85% right in sign). Trends between faces are barely tested. No measured case had a halogen, a precursor or a large ligand, or was on Mo or a compound.", "A random 75 early fragments were searched again, about three times as hard and from another seed. In rev-vdW-DF2 that found a state over 0.1 eV lower (3% of a mean formation energy) in 6 of them, by at most 0.8 eV. The larger ones among them had had about 50 to 65 starts on PET-MAD, where later ones have 112."], "first_starts_that_became_something_else_on_PET-MAD": {"CF2C(O)CHC(CF3)O* + F*": 3, "CF3C(O)CHC(CF)O* + 2 F*": 1, "CF3CCHC(CF3)O* + O*": 1, "CF3C(O)CC(CF3)O* + H*": 1}, "formation_energy_eV": {"reaction": "2 H2O(g) + 5 CH4(g) + 6 HF(g) → hfac* + 14.5 H2(g)", "rev-vdW-DF2": 7.69, "r²SCAN+rVV10": 8.01, "optB88-vdW": 7.41, "RPBE": 10.66, "range": "3.25 eV, 38% of their mean size (0.60 eV without RPBE)", "signs": "agree"}, "in_rev-vdW-DF2": {"bonded": "O to 1 Ir (×2); C to 1 Ir (×2)", "bonds_to_the_slab_Å": {"O1–Ir(s)": [2.08], "C3–Ir(s)": [2.12], "C5–Ir(s)": [2.11], "O6–Ir(s)": [2.01]}, "own_bonds_Å": {"O1–C2": 1.26, "C2–C3": 1.46, "C3–C5": 1.5, "C5–O6": 1.36, "C5–C7": 1.53, "C7–F8": 1.35, "C7–F9": 1.35, "C7–F10": 1.36, "C2–C11": 1.54, "C11–F12": 1.34, "C11–F13": 1.36, "C11–F14": 1.35}, "bader_charge_e": -0.77, "bader_charges_e": {"O1": -1.03, "C2": 0.86, "C3": -0.12, "C5": 0.55, "O6": -0.94, "C7": 1.77, "F8": -0.64, "F9": -0.64, "F10": -0.61, "C11": 1.78, "F12": -0.62, "F13": -0.61, "F14": -0.62}, "work_function_eV": {"clean": 5.53, "with_it": 5.68}, "d_band_centre_of_the_bonded_atoms_when_clean_eV": -1.9, "largest_move_of_a_slab_atom_Å": 0.08, "wavenumbers_cm-1": "20 26 49 59 67 69 100 152 162 183 222 232 260 308 356 406 438 467 482 494 509 539 571 610 653 689 707 763 827 908 1012 1057 1064 1084 1093 1117 1147 1199 1240 1312 1491 3005", "poses_and_their_eV_above_it_on_the_structures_mesh": [["O to 1 Ir (×2); C to 1 Ir (×2)", 0.0], ["O to 1 Ir (×2); C to 1 Ir (×2)", 0.07], ["O to 1 Ir (×2); C to 1 Ir (×3)", 0.1]], "structure_Å": "O1 0.00 0.00 2.10; C2 -0.57 0.97 2.66; C3 -0.82 2.29 2.09; H4 -1.78 2.72 2.42; C5 0.22 3.34 1.90; O6 -0.19 4.64 1.92; C7 1.59 3.19 2.55; F8 2.47 4.11 2.10; F9 2.12 1.96 2.35; F10 1.47 3.36 3.89; C11 -1.20 0.67 4.03; F12 -0.71 -0.45 4.58; F13 -2.54 0.52 3.88; F14 -1.00 1.69 4.89; Ir(s) 0.27 -0.24 0.05; Ir(s) -0.28 2.45 0.05; Ir(s) -0.84 5.12 0.08"}, "run_times": ["a search for a fragment's poses with the learned potential PET-MAD (134 atoms): 1,487 s on 16 vCPUs (AMD EPYC).", "relaxations with a learned potential, and not DFT (134 atoms): 44 s on one shared H100.", "rev-vdW-DF2 relaxation of a slab, 5 runs (120 to 134 atoms): 117 to 761 s each on 16 vCPUs (AMD EPYC, Intel Xeon).", "rev-vdW-DF2 single point on a slab, with a search for lower electronic states, 3 runs (120 to 134 atoms): 104 to 699 s each on 16 vCPUs (AMD EPYC, Intel Xeon).", "r²SCAN+rVV10 single point on a slab, with a search for lower electronic states, 2 runs (120 to 134 atoms): 311 to 345 s each on 16 vCPUs (AMD EPYC).", "optB88-vdW single point on a slab, with a search for lower electronic states, 2 runs (120 to 134 atoms): 120 to 128 s each on 16 vCPUs (AMD EPYC).", "RPBE single point on a slab, with a search for lower electronic states, 2 runs (120 to 134 atoms): 76 to 132 s each on 16 vCPUs (AMD EPYC, Intel Xeon).", "rev-vdW-DF2 force constants of an adsorbate by finite differences in the DFT code, 3 runs (134 atoms): 1,041 to 1,377 s each on 16 vCPUs (AMD EPYC)."]}